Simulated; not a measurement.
{"material": "amorphous B₄₀Si₃₇Al₂₃ oxide", "family": "silicate glasses and oxynitrides", "design": {"base": "Al", "second": "B", "second_percent": 40, "third": "Si", "third_percent": 37, "fourth": null, "fourth_percent": 0, "nitrogen": 0}, "nominal_atomic_percent": {"Al": 8.57, "B": 14.9, "O": 62.76, "Si": 13.78}, "method": "One cell of this glass, which learned potentials quenched from the melt and DFT then relaxed. One cell's values scatter about the glass's. Springs kept the hot anions from pairing. So fast a quench leaves more disorder than a real glass has, and the composition may really crystallise or unmix. VASP then calculated the cells in r²SCAN+rVV10 at one k-point, without spin. A cell counts as relaxed if no force is over 0.15 eV/Å. A learned potential proposes how the ions follow a strain or a field, and directions in which it slides are pinned. That can leave one cell's modulus a fifth too high. The moduli are Voigt's averages, an upper bound. Neighbours are counted within 1.32 times the cation's usual distance to its three nearest anions, and their means are over the cations. The mean bond length averages each kind of bond's median. The formation energy is from the elements' crystals and molecules, whose runs had their own cutoff and k-meshes, with no correction. The electrons' responses are plain r²SCAN's. The spectrum is of independent electrons on a finer mesh, with the empty bands raised by HSE06's shift. Tauc's line is fitted where α is 30,000 to 200,000 per cm, and no gap is given where it ends well below the cells' lowest transitions. The index is at 633 nm, from ε∞ in a finite field, with that spectrum's dispersion.", "check_against_measurements": {"summary": "Against measurements on dense films and bulk glasses of oxides and oxynitrides, this method's mean error, and its root-mean-square error in a change, were: density 1% low and 5% (45 cases); Young's modulus 18% low and 21% (29 cases); index 1% high and 3% (34 cases); dielectric constant κ 3% low and 37% (76 cases); Tauc gap 13% low and 23% (31 cases, and 1 with no value). Over amorphous materials of all sorts, they were 1% high and 2% for 50 bond lengths, and 1% high and 13% for 53 coordination numbers. No formation energy or thermal conductivity was compared.", "properties": {"density": {"bar": "met", "least_change_taken_as_resolved": "12%"}, "Young's modulus": {"bar": "missed, with an error in a change of 21% (23% among films), against a bar of 11% and 64% for predicting no change", "least_change_taken_as_resolved": "26%"}, "refractive index": {"bar": "missed, with an error in a change of 4.1% among films, against a bar of 3.5% and 19% for predicting no change", "least_change_taken_as_resolved": "7%"}, "dielectric constant κ": {"bar": "missed, with an error in a change of 37% (45% among films), against a bar of 15% and 90% for predicting no change", "least_change_taken_as_resolved": "57%"}, "Tauc gap": {"bar": "missed, with an error in a change of 23%, against a bar of 9% and 39% for predicting no change", "least_change_taken_as_resolved": "26%"}, "mean bond length": {"bar": "missed, with an error in a change of 2.7% among films, against a bar of 2% and 22% for predicting no change", "least_change_taken_as_resolved": "4%"}, "mean coordination number": {"bar": "missed, with an error in a change of 13% (15% among films), against a bar of 10% and 69% for predicting no change", "least_change_taken_as_resolved": "17%"}}}, "atoms_in_the_cell": {"Al": 9, "B": 15, "O": 64, "Si": 14}, "density_g_per_cm3": 2.258, "youngs_modulus_gpa": 63.65, "mean_coordination": 3.605, "mean_bond_length_angstrom": 1.565, "formation_energy_ev_per_atom": -2.838, "static_dielectric_constant": 4.389, "refractive_index": 1.509, "tauc_gap_ev": 7.361, "bulk_modulus_gpa": 49.59, "shear_modulus_gpa": 24.746, "electronic_dielectric_constant": 2.251, "hse06_gap_between_levels_at_gamma_ev": 6.454, "failures": [], "structure_from_the_learned_potential": {"cubic_cell_side_angstrom": 11.024, "positions_angstrom": {"Al": [[7.488, 1.068, 0.81], [5.121, 6.423, 4.259], [3.245, 10.38, 5.023], [7.778, 10.852, 8.926], [9.914, 1.835, 10.017], [9.659, 8.883, 1.908], [1.046, 9.152, 6.701], [3.78, 5.189, 6.549], [1.651, 0.77, 0.024]], "B": [[8.731, 2.136, 7.413], [4.002, 3.873, 4.098], [8.646, 8.832, 10.13], [7.101, 8.32, 3.264], [2.518, 6.87, 4.618], [6.564, 5.904, 6.726], [7.955, 4.963, 1.248], [4.855, 9.73, 2.635], [1.837, 8.269, 9.068], [3.264, 9.419, 0.959], [2.387, 5.929, 8.591], [6.954, 10.768, 3.423], [0.891, 7.223, 2.876], [2.984, 6.973, 1.462], [3.217, 3.133, 1.944]], "O": [[9.058, 8.493, 0.29], [10.022, 6.072, 9.122], [2.471, 1.749, 9.914], [5.045, 8.515, 8.525], [9.345, 9.8, 9.286], [1.846, 6.273, 2.064], [1.254, 5.38, 8.054], [2.629, 10.461, 0.466], [0.235, 5.309, 0.313], [5.073, 1.957, 9.819], [7.493, 5.1, 6.156], [9.372, 3.947, 4.732], [2.297, 3.862, 1.236], [5.794, 6.844, 10.359], [0.256, 7.746, 7.375], [2.575, 6.025, 5.666], [3.079, 1.063, 5.377], [4.816, 4.816, 3.668], [6.694, 5.49, 1.428], [4.161, 2.419, 1.294], [7.083, 10.859, 4.76], [9.166, 3.413, 7.366], [4.602, 9.413, 1.349], [8.83, 1.388, 8.617], [0.882, 9.012, 9.722], [2.505, 8.89, 7.959], [5.325, 6.012, 6.06], [1.245, 7.192, 4.153], [10.081, 5.663, 6.513], [8.179, 1.601, 6.311], [7.303, 0.561, 2.467], [8.369, 8.533, 3.01], [0.198, 10.437, 7.533], [6.514, 7.251, 3.764], [7.515, 8.534, 9.402], [3.183, 3.13, 3.325], [8.592, 5.171, 0.054], [4.978, 4.392, 10.79], [3.64, 7.315, 3.984], [10.931, 7.748, 2.226], [3.596, 5.459, 8.236], [4.024, 10.29, 3.472], [8.572, 4.334, 2.292], [6.892, 10.714, 7.455], [0.763, 1.489, 1.318], [6.766, 6.551, 7.894], [10.275, 3.471, 9.871], [1.769, 9.548, 5.251], [6.251, 9.524, 3.028], [3.658, 2.353, 7.667], [5.608, 1.615, 6.03], [2.232, 7.033, 9.45], [3.965, 10.935, 8.64], [6.723, 2.609, 0.668], [3.928, 3.619, 5.539], [2.609, 8.211, 1.116], [10.159, 10.534, 2.106], [0.132, 0.503, 9.964], [7.233, 0.019, 10.512], [9.253, 1.47, 0.604], [4.143, 6.327, 1.289], [0.142, 4.407, 2.811], [4.348, 9.752, 6.262], [9.898, 2.089, 3.033]], "Si": [[9.017, 4.524, 6.175], [3.753, 1.472, 9.029], [10.955, 10.167, 9.064], [4.07, 9.567, 7.8], [10.916, 6.24, 7.761], [6.882, 0.623, 6.148], [1.073, 4.836, 1.577], [10.023, 4.978, 10.327], [6.247, 7.591, 9.032], [5.246, 2.838, 0.131], [10.333, 1.063, 1.851], [9.737, 3.687, 3.197], [5.432, 5.767, 0.451], [4.045, 2.02, 6.144]]}}, "structure_relaxed_by_dft": {"cubic_cell_side_angstrom": 11.024, "positions_angstrom": {"Al": [[7.495, 1.075, 0.818], [5.119, 6.419, 4.25], [3.232, 10.372, 5.006], [7.781, 10.85, 8.933], [9.917, 1.831, 10.02], [9.66, 8.883, 1.917], [1.034, 9.157, 6.698], [3.789, 5.173, 6.55], [1.656, 0.775, 0.022]], "B": [[8.728, 2.138, 7.423], [4.007, 3.863, 4.093], [8.635, 8.836, 10.148], [7.108, 8.32, 3.271], [2.517, 6.863, 4.62], [6.566, 5.914, 6.725], [7.954, 4.97, 1.252], [4.864, 9.734, 2.629], [1.841, 8.27, 9.078], [3.27, 9.425, 0.949], [2.402, 5.925, 8.596], [6.962, 10.772, 3.428], [0.887, 7.22, 2.876], [2.985, 6.977, 1.47], [3.215, 3.122, 1.937]], "O": [[9.049, 8.499, 0.308], [10.021, 6.072, 9.118], [2.463, 1.751, 9.903], [5.039, 8.527, 8.526], [9.341, 9.805, 9.3], [1.846, 6.273, 2.064], [1.259, 5.382, 8.063], [2.64, 10.466, 0.441], [0.248, 5.318, 0.3], [5.073, 1.962, 9.807], [7.498, 5.109, 6.163], [9.374, 3.946, 4.736], [2.294, 3.861, 1.238], [5.774, 6.845, 10.349], [0.269, 7.744, 7.376], [2.591, 6.009, 5.663], [3.073, 1.054, 5.369], [4.811, 4.816, 3.661], [6.693, 5.504, 1.425], [4.158, 2.41, 1.277], [7.098, 10.852, 4.766], [9.158, 3.418, 7.373], [4.611, 9.42, 1.339], [8.835, 1.385, 8.625], [0.875, 9.005, 9.726], [2.498, 8.9, 7.963], [5.326, 6.012, 6.056], [1.241, 7.179, 4.155], [10.089, 5.663, 6.512], [8.168, 1.605, 6.321], [7.301, 0.571, 2.472], [8.38, 8.542, 3.029], [0.189, 10.436, 7.542], [6.507, 7.254, 3.766], [7.506, 8.543, 9.411], [3.192, 3.114, 3.32], [8.597, 5.178, 0.059], [4.981, 4.394, 10.789], [3.636, 7.315, 3.981], [10.931, 7.746, 2.221], [3.611, 5.446, 8.239], [4.029, 10.293, 3.467], [8.563, 4.328, 2.293], [6.896, 10.708, 7.465], [0.774, 1.485, 1.323], [6.763, 6.566, 7.893], [10.271, 3.468, 9.885], [1.755, 9.546, 5.243], [6.258, 9.527, 3.027], [3.658, 2.359, 7.658], [5.599, 1.591, 6.029], [2.246, 7.036, 9.453], [3.962, 10.944, 8.621], [6.728, 2.614, 0.663], [3.946, 3.609, 5.534], [2.612, 8.219, 1.127], [10.164, 10.532, 2.114], [0.134, 0.502, 9.975], [7.243, 0.02, 10.523], [9.261, 1.465, 0.608], [4.143, 6.33, 1.293], [0.13, 4.413, 2.799], [4.334, 9.743, 6.248], [9.897, 2.091, 3.032]], "Si": [[9.02, 4.528, 6.176], [3.749, 1.479, 9.02], [10.951, 10.166, 9.076], [4.06, 9.568, 7.792], [10.919, 6.24, 7.759], [6.883, 0.614, 6.153], [1.073, 4.841, 1.572], [10.026, 4.983, 10.328], [6.239, 7.599, 9.033], [5.25, 2.838, 0.124], [10.341, 1.063, 1.858], [9.731, 3.69, 3.199], [5.427, 5.772, 0.451], [4.04, 2.014, 6.135]]}}, "run_times": ["melt and quench on the learned potential PET-MAD-S 1.6 (with VASP's single points, to correct its pressure), 6 runs (102 atoms): 6,135 to 7,342 s each on 4 vCPUs (AMD EPYC).", "r²SCAN+rVV10 relaxation in VASP, 6 runs (102 atoms): 213 to 706 s each on 16 vCPUs (AMD EPYC, Intel Xeon).", "r²SCAN response to a field in VASP, 4 runs (102 atoms): 580 to 1,855 s each on 16 vCPUs (AMD EPYC, Intel Xeon).", "r²SCAN response to a field in VASP (again, by damped steps, as the Born charges had missed their sum rule), 3 runs (102 atoms): 1,411 to 2,695 s each on 16 vCPUs (AMD EPYC).", "r²SCAN+rVV10 force constants in VASP, 4 runs (102 atoms): 565 to 832 s each on 16 vCPUs (AMD EPYC, Intel Xeon).", "r²SCAN+rVV10 elastic constants in VASP, 5 runs (102 atoms): 539 to 1,014 s each on 16 vCPUs (AMD EPYC, Intel Xeon).", "HSE06 levels in VASP, 4 runs (102 atoms): 69 to 170 s each on 16 vCPUs (AMD EPYC, Intel Xeon).", "r²SCAN optical spectrum in VASP, 4 runs (102 atoms): 503 to 883 s each on 16 vCPUs (AMD EPYC).", "r²SCAN+rVV10 elastic constants in VASP, with no result: 1,104 s on 16 vCPUs (AMD EPYC)."]}